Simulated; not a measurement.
{"formula": "AgF", "space_group": "Fm-3m", "property": "the electronic and static permittivities, Born charges and optical vibrations at Γ", "method": {"name": "the dielectric response, starting from the crystal as relaxed in PBE0", "program": "our DFT code", "run_in": "PBE0", "as_run": ["Our DFT code calculated the response to a field and the vibrations at Γ by perturbation theory in PBE0, for the relaxed crystal."], "by_quantity": ["birefringence: PBE0, of the electrons alone, at long wavelengths; in size", "refractive index: PBE0, of the electrons alone, at long wavelengths"], "in_general": "Perturbation theory gives the electronic permittivity and, except in most magnets, the Born charges. Where it can't take the ground state's functional, another stands in. Harmonic vibrations give the ions' part. Against measurements, r²SCAN's electronic permittivity was typically 5% off (HSE06's 2%), at worst 31% high or 66% low, and the top frequency 3%. Across 120 crystals, r²SCAN's static permittivity was typically 4% off below 20, and 21% above. Our DFT code gives the electrons' response and force constants. A repeat uses VASP. Our own scripts take slopes where runs give only forces or Berry phases, impose symmetry and sum rules, find the modes, and apply Gonze and Lee's formulas."}, "notes": ["Our DFT code calculated the response to a field and the vibrations at Γ by perturbation theory in PBE0, for the relaxed crystal."], "values": {"electronic_permittivity": 3.22, "static_permittivity": 10.7, "refractive_index": 1.795, "birefringence": 0, "lowest_optical_vibration_at_Γ_in_cm⁻¹": 161, "highest_vibration_at_Γ_without_the_longitudinal_shift_in_cm⁻¹": 161, "highest_vibration_at_Γ_with_the_longitudinal_shift_in_cm⁻¹": 293}, "structure": {"cell": {"a": 4.992}, "sites": [["Ag", "4a", 0, 0, 0], ["F", "4b", 0.5, 0.5, 0.5]], "relaxed_in": "PBE0", "starting_structure": "a measured one from the Crystallography Open Database"}, "notes_on_the_results": {"notes": ["Electronic permittivity ε∞, with the ions held: 3.22. Well below the gap and above the vibrations, the mean gives a refractive index of 1.795.", "Born charges in e, as means over directions: Ag +1.40, F −1.40.", "Static permittivity, with the ions free and the cell held: 10.7. The ions' part comes from the vibration at 161 cm⁻¹, whose kinetic energy is 85% F and 15% Ag.", "Optical vibrations at Γ, without the longitudinal shift, in cm⁻¹: 161* (×3). Those marked * are infrared-active. With the field that a long polar wave brings, the highest frequency in any direction is 293 cm⁻¹."]}, "run_times": {"this_calculation": ["Our DFT code, PBE0 DFPT Γ-point phonons with their ground state (2 atoms, 9×9×9 k-mesh): 81 s on 16 vCPUs (Intel Xeon).", "Our DFT code, PBE0 single point (2 atoms, 6×6×6 k-mesh): 8 s on 16 vCPUs (Intel Xeon).", "Our DFT code, PBE0 DFPT permittivity and Born charges with their ground state (2 atoms, 6×6×6 k-mesh): 20 s on 16 vCPUs (Intel Xeon).", "Together these used 29 vCPU-minutes."]}}